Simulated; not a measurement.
{"formula": "Zr2RuB6", "space_group": "Pbam", "property": "plasma frequency and Fermi velocity", "method": {"name": "r²SCAN", "program": "The DFT code and BoltzTraP2 26.3.1", "known_error": "In our tests on 28 metals, its plasma frequencies missed the measured ones by 13% in the median and were mostly too high, most of all in the magnets Fe and FeSn, at 1.7 and 2.6 times the measured."}, "notes": ["BoltzTraP2 interpolated the bands from 1872 irreducible k-points. The sums over the Fermi surface are at 300 K, without spin–orbit coupling. The plasma frequency is Drude's, unscreened. All electrons are taken to have one mean free path λ, which isn't calculated. Correlations that make electrons heavier are left out."], "structure": {"cell": {"a": 8.98, "b": 11.247, "c": 3.47}, "sites": [["Zr", "4g", 0.0557, 0.128, 0], ["Zr", "4g", 0.1767, 0.4129, 0], ["Ru", "4g", 0.1421, 0.6793, 0], ["B", "4h", 0.0203, 0.2886, 0.5], ["B", "4h", 0.0523, 0.5642, 0.5], ["B", "4h", 0.1071, 0.9709, 0.5], ["B", "4h", 0.1328, 0.8172, 0.5], ["B", "4h", 0.2031, 0.2379, 0.5], ["B", "4h", 0.2491, 0.0783, 0.5]], "relaxed_in": "r²SCAN", "starting_structure": "a calculated one from the Open Quantum Materials Database"}, "values": {"plasma_frequency_eV": 3.18, "rms_fermi_velocity_1e5_m_per_s": 4.26, "resistivity_times_mean_free_path_1e-16_ohm_m2": 21.8, "lowest_plasma_frequency_eV": 3.08, "highest_plasma_frequency_eV": 3.34, "resistivity_times_mean_free_path_along_best_axis_1e-16_ohm_m2": 19.7, "resistivity_times_mean_free_path_along_worst_axis_1e-16_ohm_m2": 23.0}, "ground_state": {"method": "r²SCAN", "program": "dft", "energy_above_hull_meV_per_atom": 12, "magnetic_order": "none"}, "notes_on_the_results": {"notes": ["The plasma frequency is 3.34 eV along c, 3.11 along a and 3.08 along b, with a root mean square of 3.18. On their own k-mesh, these sums have 0.21 states per eV and atom at the Fermi level.", "The resistivity times λ is 19.7 × 10⁻¹⁶ Ω m² along c, 23.0 along b and 23.0 along a, with a harmonic mean of 21.8."]}, "run_times": {"this_property": ["r²SCAN single point with band energies, 10 runs (36 atoms, 144 k-points): from 19 s (bands at 117 k-points) to 83 s (bands at 280 k-points) on 16 vCPUs, summing to 8.1 min.", "BoltzTraP2, band interpolation and Boltzmann transport, 5 runs (36 atoms, 9 bands): from 3 s (50 irreducible k-points) to 17 s (1,872 irreducible k-points) on 4 vCPUs (Intel Xeon), summing to 32 s.", "Together these used 2.2 vCPU-hours."]}}